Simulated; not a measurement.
{"formula": "CaAsS3", "space_group": "P2_1/c", "property": "orbital make-up of the electronic states", "method": {"name": "r²SCAN, with Löwdin's projections of the states", "program": "our DFT code", "known_error": "In our tests on 61 crystals, our DFT code and VASP agreed within 0.05 eV on a centre and 1 point on a share nine times in ten, but another choice of orbitals often changes a share by 10 to 60% of itself, and typically moves a centre by 0.1 eV, or by 0.3 for an early metal's d and 0.7 for a metal's p."}, "notes": ["Our DFT code projects the states on free atoms' orbitals, made orthogonal by Löwdin's method, and our own script averages over energy, so counts and shares are approximate.", "A shell's centre is the mean energy of the middle 80% of its filled states, over all its element's atoms, and its marks are the means around their 10% and 90% points. Its count includes its share of the bonds, so a formally empty shell has one too.", "Energies are from the valence-band top, and states are counted down to −17 eV. A shell may have gaps between its marks, so its centre is a mean and needn't be a level. Weight in a distant band can pull a mark far out, and the centre too.", "The shares of the highest filled and the lowest empty state are means over any states that are degenerate with them. Those within 0.3 eV can differ, since a flatter band nearby can outweigh that state.", "The rest of the states lies in shells that aren't named, such as most elements' outer s, or in no orbital, as between the atoms. Most metals' empty p shells aren't projected on, so their neighbours' counts and shares take in part of that weight.", "The empty d shell of Ca is projected on for the shares, and not for the counts.", "The d shell of Ca is wide enough to take in part of the neighbours' states, so its weight in the filled states can be too high.", "The remaining notes are on the crystal's structure and ground state.", "The gap in r²SCAN is typically 20 to 30% too narrow, by our tests."], "structure": {"cell": {"a": 6.731, "b": 7.373, "c": 11.407, "beta": 123.82}, "sites": [["Ca", "4e", 0.2137, 0.1201, 0.2565], ["As", "4e", 0.1474, 0.6151, 0.0712], ["S", "4e", 0.0791, 0.1813, 0.9255], ["S", "4e", 0.2822, 0.7032, 0.9485], ["S", "4e", 0.406, 0.0152, 0.767]], "relaxed_in": "r²SCAN", "starting_structure": "a calculated one from the Alexandria database"}, "values": {"filled_shells": {"As 4s": {"electrons_per_atom": 1.4, "centre_eV": -12.42, "lower_mark_eV": -15.4, "upper_mark_eV": -6.6}, "As 4p": {"electrons_per_atom": 2.9, "centre_eV": null, "lower_mark_eV": null, "upper_mark_eV": -2.3}, "S 3p": {"electrons_per_atom": 4.8, "centre_eV": -1.86, "lower_mark_eV": -4.9, "upper_mark_eV": -0.4}}, "shares_within_0.3_eV_of_the_valence_band_top_percent": {"S 3p": 87, "As 4p": 5, "Ca 3d": 3, "As 4s": 2, "the rest": 3}, "shares_within_0.3_eV_of_the_conduction_band_bottom_percent": {"S 3p": 57, "As 4s": 28, "Ca 3d": 6, "As 4p": 3, "the rest": 7}, "shares_of_the_highest_filled_state_percent": {"S 3p": 87, "As 4p": 5, "Ca 3d": 3, "As 4s": 1, "the rest": 3}, "shares_of_the_lowest_empty_state_percent": {"S 3p": 55, "As 4s": 26, "Ca 3d": 8, "As 4p": 3, "the rest": 8}}, "ground_state": {"method": "r²SCAN", "program": "our DFT code", "energy_above_hull_meV_per_atom": 53, "magnetic_order": "none"}, "notes_on_the_results": {"notes": ["Part of As 4p lies far down, among the s bands, which pull its lower mark down to −12.4 eV, and can pull its centre too, which comes out at −6.18 eV, so neither is given as a value."]}, "run_times": {"this_property": ["Our DFT code, r²SCAN single point with density of states, 2 runs (20 atoms, 48 k-points, 432-point k-mesh for the density of states): 45 to 46 s each on 16 vCPUs (AMD EPYC).", "Of these, the runs added for the analysis of the shells (methods run: r²SCAN) used 12 vCPU-minutes.", "Of these, the runs added for the analysis of the band edges (methods run: r²SCAN) used 12 vCPU-minutes.", "A calculation may also rest on runs that weren't added for it."]}}